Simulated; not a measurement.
{"formula": "NiNb2O6", "space_group": "Pbcn", "property": "relaxed structure and ground state", "method": {"name": "r²SCAN", "program": "ABINIT 10.8.3", "in_general": "The crystal is relaxed with density functional theory in ABINIT, a plane-wave PAW code, using r²SCAN, a meta-GGA functional, with spin. DFT starts from a learned potential's guess (PET-MAD or PET-OMat) where that lies near the starting structure, and from the starting structure too where the guess goes far. A few collinear magnetic orders are tried wherever a moment survives, and the relaxation keeps the starting symmetry unless such an order lowers it. All this is at 0 K, for perfectly ordered crystals, without zero-point energy, spin–orbit coupling, a Hubbard U or long-range dispersion forces. ABINIT's PAW files are the JTH set, which was made with PBE.", "caveats": ["With this program's PAW files, the formation energies of some oxides, nitrides and fluorides lay 0.04 to 0.07 eV per atom from another program's in tests."]}, "caution": "Some of these results are doubtful; see the notes after them.", "values": {"volume_Å3_per_atom": 11.11, "density_g_per_cm3": 5.65, "formation_energy_eV_per_atom": -2.558, "band_gap_eV": 2.39, "least_direct_gap_eV": 2.41, "magnetic_order": "ferromagnetic", "net_spin_moment_μB_per_formula_unit": 2.0, "largest_atomic_spin_moment_μB": 1.64}, "structure": {"cell": {"a": 14.033, "b": 5.685, "c": 5.014}, "sites": [["Ni", "4c", 0, 0.1528, 0.25], ["Nb", "8d", 0.1585, 0.3175, 0.7449], ["O", "8d", 0.0781, 0.1152, 0.9124], ["O", "8d", 0.0938, 0.3919, 0.42], ["O", "8d", 0.244, 0.3769, 0.0747]], "relaxed_in": "r²SCAN", "starting_structure": "a measured one from the Crystallography Open Database", "before_relaxation": {"space_group": "Pbcn", "cell": {"a": 14.032, "b": 5.687, "c": 5.033}, "sites": [["Ni", "4c", 0, 0.1554, 0.25], ["Nb", "8d", 0.1591, 0.319, 0.745], ["O", "8d", 0.079, 0.117, 0.912], ["O", "8d", 0.094, 0.391, 0.425], ["O", "8d", 0.243, 0.378, 0.078]]}}, "measured": ["Measured at an unlisted temperature: a = 14.032 Å, b = 5.687 Å and c = 5.033 Å (Wichmann and Müller-Buschbaum, Zeitschrift für anorganische und allgemeine Chemie, 1983; COD 2002316). The relaxed volume is 0.4% smaller. In the measured cell, the relaxed fractional coordinates put every atom within 0.03 Å of its measured place."], "notes_on_the_results": {"notes": ["Relaxed NiNb₂O₆: space group Pbcn, 36 atoms in the primitive cell, 11.11 Å³ per atom, 5.65 g/cm³", "Neighbours: Ni has 6 O (2 at 2.03, 2 at 2.05 and 2 at 2.08 Å) [NiO₆ octahedron, angles 83 to 98°]. Nb has 6 O at 1.82 to 2.28 Å [NbO₆ octahedron, uneven bonds, angles 76 to 106°]. O1 has 1 Nb at 1.82 Å and 2 Ni at 2.03 and 2.05 Å. O2 has 2 Nb at 1.91 and 2.08 Å and 1 Ni at 2.08 Å. O3 has 3 Nb (1 at 1.95, 1 at 2.07 and 1 at 2.28 Å). The shortest Ni–Ni distance is 3.05 Å, Nb–Nb 3.25 Å and Ni–Nb 3.46 Å.", "Formation energy: −2.558 eV per atom, from ferromagnetic fcc Ni (space group Fm-3m), bcc Nb (space group Im-3m) and O₂ molecules.", "Magnetism: undecided, since the lowest states are too close to rank with confidence. One has opposed spins and no net moment, and the results here are for another, which is ferromagnetic, with a net moment of 2.00 μB per formula unit (μ₀M = 0.233 T). The moments within atomic spheres, whose radii are about 0.4 of each atom's shortest bond and so grow with it, are Ni 1.64, O1 0.07 μB.", "No state is clearly lower than this one, of those found from 12 collinear starts. On the structure relaxed from parallel spins, rougher runs with fewer k-points give the states these energies in meV per Ni, by the share of Ni–Ni pairs that are opposed: half at 3.05 Å, half at 4.68 Å, none at 5.69 Å and half at 7.53 Å, −0.2; parallel, 0; none at 3.05 Å, none at 4.68 Å, none at 5.69 Å and half at 7.53 Å, +0.1; none at 3.05 Å, none at 4.68 Å, none at 5.69 Å and all at 7.53 Å, +0.2; all at 3.05 Å, all at 4.68 Å, none at 5.69 Å and half at 7.53 Å, +3.9. With the full k-points, and relaxed only where that promised a gain, the best other state lies 0.1 meV per Ni lower. That is within these runs' error, and here parallel spins are shown. The gap depends on the order: in r²SCAN and on the same k-points, the other state, with opposed spins and no net moment, has a gap that is 0.10 eV wider. The list leaves out further states, from +0.4 up.", "Band gap (r²SCAN): 2.39 eV, indirect, from a point near k = (0, 0.33, 0.17) to a point near k = (0, 0, 0.19). Both edges belong to the minority spin. The least direct gap within one spin is 2.41 eV, at a point near k = (0, 0, 0.15). Here k is in the reciprocal axes of the conventional cell."]}, "run_times": {"this_calculation": ["The learned potential PET-OMat, first guess at the structure, which DFT may not use (36 atoms): 10 s on 4 vCPUs (AMD EPYC).", "ABINIT, r²SCAN single point, 21 runs: from 6.2 min (36 atoms, 12 k-points, light settings) to 5.0 h (72 atoms, 32 k-points, spin-polarised) on 16 vCPUs, summing to 17 h.", "ABINIT, r²SCAN single point, 2 runs (72 atoms, spin-polarised): 68 min (36 k-points) and 88 min (32 k-points) on 32 vCPUs.", "The learned potential PET-OMat, finite-difference Hessian to precondition DFT's relaxation (36 atoms): 11 s on 4 vCPUs (AMD EPYC).", "ABINIT, r²SCAN relaxation (36 atoms, 12 k-points, spin-polarised, 3 steps): 81 min on 16 vCPUs (Intel Xeon).", "ABINIT, r²SCAN single point with band energies (36 atoms, 64 k-points, bands at 98 k-points, spin-polarised): 78 min on 16 vCPUs (Intel Xeon).", "Together these used 391 vCPU-hours."]}}